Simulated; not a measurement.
{"formula": "Pb7O4(BO3)Br3", "space_group": "C2/c", "property": "the gap in a hybrid made for molecules, with unscreened exchange at long range", "method": {"name": "a long-range corrected hybrid, starting from the crystal as relaxed in r²SCAN", "program": "dft", "settings": {"hybrid": "LC-wPBE"}, "run_in": "LC-ωPBE", "as_run": ["The DFT code calculated the crystal as relaxed in r²SCAN, with no atom moved, in LC-ωPBE, which has no exact exchange at short range and 100% at long range, on PBE."], "in_general": "CAM-B3LYP (Yanai et al., 2004) and LC-ωPBE (Vydrov and Scuseria, 2006) lack a crystal's screening. Spin–orbit coupling and zero-point motion are left out. Allowing for those, in our tests CAM-B3LYP's gaps were 1 to 3 eV too wide in semiconductors and main-group oxides, and LC-ωPBE's 4 to 5, reaching 5 and 7 with partly filled d shells. CAM-B3LYP was within about 1 eV in alkali halides and alkaline-earth fluorides. The DFT code gives the levels and the moments. Our own scripts find the band edges, taking levels between the k-mesh's points from a like hybrid of shorter range.", "caveats": ["Spin–orbit coupling, which is left out, may narrow this gap. In our tests on 186 insulators with lead, pooled over methods from PBE and r²SCAN to hybrids and G₀W₀, it took 0.3 eV off the gap in the median, and up to 1.4."]}, "notes": ["The DFT code calculated the crystal as relaxed in r²SCAN, with no atom moved, in LC-ωPBE, which has no exact exchange at short range and 100% at long range, on PBE."], "values": {"band_gap_by_LC-ωPBE_in_eV": 7.43}, "structure": {"cell": {"a": 16.476, "b": 8.943, "c": 21.545, "beta": 98.27}, "sites": [["Pb", "8f", 0.0316, 0.1526, 0.9477], ["Pb", "8f", 0.0387, 0.2394, 0.1138], ["Pb", "8f", 0.1109, 0.461, 0.5147], ["Pb", "8f", 0.115, 0.368, 0.6816], ["Pb", "8f", 0.1424, 0.2312, 0.283], ["Pb", "8f", 0.1885, 0.0654, 0.5773], ["Pb", "8f", 0.2315, 0.1677, 0.8543], ["B", "8f", 0.2173, 0.0039, 0.7143], ["O", "8f", 0.0155, 0.3468, 0.0187], ["O", "8f", 0.065, 0.0445, 0.0496], ["O", "8f", 0.1019, 0.2614, 0.5884], ["O", "8f", 0.1424, 0.4222, 0.1234], ["O", "8f", 0.1901, 0.1066, 0.1717], ["O", "8f", 0.2289, 0.031, 0.2776], ["O", "8f", 0.2317, 0.1463, 0.6945], ["Br", "4c", 0.25, 0.25, 0], ["Br", "4e", 0, 0.9641, 0.25], ["Br", "8f", 0.0737, 0.4627, 0.8491], ["Br", "8f", 0.1694, 0.1397, 0.4152]], "relaxed_in": "r²SCAN", "starting_structure": "a measured one from the Crystallography Open Database"}, "notes_on_the_results": {"notes": ["Band gap (LC-ωPBE): 7.43 eV, indirect, from a point near k = (0.13, 0.4, 0) to Γ. At their nearest, the two edges' k-points lie 0.29 Å⁻¹ apart. The least direct gap is 7.48 eV, at Γ. Spin–orbit coupling, which is left out, may narrow this gap. In our tests on 186 insulators with lead, pooled over methods from PBE and r²SCAN to hybrids and G₀W₀, it took 0.3 eV off the gap in the median, and up to 1.4. r²SCAN's own gap is 2.31 eV, and its least direct gap is 2.35 eV. Here k is in the reciprocal axes of the conventional cell."]}, "run_times": {"this_calculation": ["LC-ωPBE single point (72 atoms, 4 k-points): 9.5 min on 32 vCPUs (Intel Xeon).", "The DFT code, double-range-separated hybrid single point with band energies (72 atoms, 4 k-points, bands at 1 k-point): 26 min on 32 vCPUs (AMD EPYC).", "Together these used 19 vCPU-hours."]}}